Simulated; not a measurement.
{"subject": "AlAs with Zn on 1.56% of the Al sites (3.4×10²⁰ cm⁻³)", "series": ["Dopants on 1.56% of the Al sites of AlAs (3.4×10²⁰ cm⁻³)", "Zn on Al in AlAs"], "host": {"name": "AlAs", "space_group": "F-43m", "conventional_vectors_ang": {"a": [5.679, 0.0, 0.0], "b": [0.0, 0.0, 5.679], "c": [0.0, -5.679, 0.0]}, "about": "Its lattice was relaxed beforehand in our DFT code, with r²SCAN.", "conduction_edge_at": "X", "valence_edge_at": "Γ"}, "cell": {"about": "One neutral dopant in a periodic cell with the undoped lattice, so the dopants form an ordered array, all of them substitutional, with no pairs, clusters or compensating defects. It doesn't show whether so much can be dissolved, or how much of it would be active in a real sample. In particular, one neutral dopant can't form a negative DX centre by taking another's electron.", "formula": "Al63As64Zn", "nearest_dopants_apart_ang": 16.1, "vectors_ang": [[0.0, 11.357, 11.357], [11.357, 0.0, 11.357], [11.357, 11.357, 0.0]]}, "structure": {"method": "r²SCAN in VASP 6.6.1 (our patched build), on a k-mesh of 3×3×3, through Γ, with our own optimiser. PBEsol first relaxed 6 starts with no symmetry in a cell of 64 atoms: the dopant on its site, with its neighbours moved out or in, with a bond broken in either of two ways, and shaken. r²SCAN then relaxed the lowest few there, each with the symmetry that it nearly had, and the best once more with no symmetry and a bond stretched. The lowest, and up to three others that might be lower at this concentration, were then relaxed in this cell. A form with less symmetry is taken only if it's lower by about 0.03 eV. In r²SCAN, a dopant whose valence differs from the replaced atom's began with a moment, and unless one is given lost it, or was lower without it. A hybrid's own relaxation, which wasn't run, might trap a carrier that this leaves free.", "site": "Al site, beside 4 As", "point_group": "-43m", "keeps_the_site's_symmetry": true, "dopant's_move_ang": 0.0, "bonds_ang": ["As 2.456", "As 2.456", "As 2.456", "As 2.456"], "the_replaced_atom's_bonds_ang": ["As 2.459", "As 2.459", "As 2.459", "As 2.459"], "atoms_near_the_dopant_ang": ["Zn 0.000 0.000 0.000", "As 1.418 -1.418 -1.418", "As 1.418 1.418 1.418", "As -1.418 -1.418 1.418", "As -1.418 1.418 -1.418", "Al 2.828 2.828 0.016", "Al -2.827 -2.827 0.015", "Al 2.828 0.016 2.828", "Al -0.015 -2.827 2.828", "Al -2.827 0.016 -2.827", "Al -0.015 2.828 -2.827", "Al 0.016 2.828 2.828", "Al -2.827 -0.015 2.828", "Al -2.827 2.828 -0.016", "Al 0.016 -2.827 -2.827", "Al 2.828 -0.015 -2.827", "Al 2.828 -2.827 -0.015"]}, "lattice_strain": {"method": "r²SCAN in VASP 6.6.1 (our patched build): the doped cell's stress, less the undoped cell's and corrected for the plane waves' cutoff and the forces left on its atoms, over the host's stiffness. This is the strain that would free the cell, to first order, averaged over the dopant's orientations. It includes the free carriers' own effect. The bands below are at the undoped lattice, and the gap's further change is the undoped host's under this strain, in r²SCAN.", "known_error": "Against measured lattices, for 17 dopants in Si, Ge, diamond, GaAs, GaSb and two oxides, the median error in the strain over the dopants' density was 0.25 Å³, or 9%, with every sign right, which passed our check. In those oxides, Nb's in SrTiO₃ was 1% too large, and Sn's in In₂O₃ 37% too small. It has no layered host.", "mean_linear_strain_percent": -0.004, "linear_strain_over_the_dopants'_density_ang3": -0.12, "gap's_further_change_eV": 0.0}, "bands": {"method": "Each method is a self-consistent run in VASP 6.6.1 (our patched build) on the structure above, with a Gaussian smearing of 0.08 eV and no spin–orbit coupling. Our own script unfolds its orbitals by projecting them on the host's Bloch states. A doped cell's band edge is where most of the weight of the host's edge state has gone, so the dopant's own states may lie in the gap beyond it. Where the dopant splits degenerate states, an edge or valley is the mean of those that fold onto one k-point of the cell. Changes are from the same cell with no dopant, and an edge's own shift is against the mean potential at the cores of the host's atoms beyond the dopant's neighbours. A share on an atom is that of the weight within all the atoms' spheres. Carriers count as free where over half of their orbital (or 35%, if that gives a whole number of them) lies on the host's few states nearest the edge, or nearly all on its nearest dozen, and the edge itself holds some. Two filled orbitals that share one such state evenly count as one. The plane waves reach 430 eV, with the PAW files Al_GW, As_GW and Zn_GW. The undoped host's Fermi surface for that many carriers comes from fine k-meshes of its primitive cell, in the same method, at 0 K, and gives the rigid bands' values. The unfolded band's shift and slope at 4 pairs of k-points then give the values with the dopant, and those with the same carriers in a uniform background in its place. Those points lie away from the array's Bragg planes, on HSE06's surface for the nearest of 0.5, 1, 2 or 3 carriers in the cell. An ordered array also slows an orbital just by mixing in the host's states that it folds nearby, as a random alloy wouldn't. So the slope is divided by that which the same mixture of up to 14 of the nearest would have in the rigid bands. The Fermi level and the edges keep the array's repulsion between those states, except among nearly level ones, whose mean is taken. The optical mass is ne²/ε₀ωp², with ωp unscreened, so a measured plasma edge lies lower by about √ε∞. It has no enhancement by phonons. None of these functionals has the carriers' dynamical screening, which narrows a real doped crystal's gap, and only the hybrid has part of their exchange. The array folds host states near the valence edge onto each other, and the dopant's self-consistent potential mixes them. The scattering potential is the root-mean-square matrix element between those that first become nearly level, about 0.13 eV from the edge and 0.48 Å⁻¹ apart, times the cell's volume. Where a second band is nearly level at the same wavevector, the mean includes the element with it too, which may be zero by symmetry. In the Born approximation the rate of scattering between them goes as its square. It isn't a mobility, and says nothing of scattering between other states. It's left out where the dopant mixes them strongly with further levels.", "known_error": "The masses missed our check against measured plasma energies: for 10 pairs of host and dopant, HSE06's median error was 32%, and the meta-GGAs' 19 to 34%. In HSE06, Mo in In₂O₃ got no mass, and counts as a miss. P in Ge was within 1%, Sn in In₂O₃ about 10% too light, C in GaAs 45% too heavy, and Nb in SrTiO₃ 65% too light. Two labs' masses for Al in ZnO themselves differ by a factor of 1.8. The rise of the absorption edge, or of the Fermi level over the valence edge, missed our check: for 10 donors in oxides and GaN, HSE06's was always above the measured one, by a median of 0.24 eV, or 82%, and the meta-GGAs' by 0.23 to 0.29 eV. It had the right order in 39 of the 41 pairs of one lab's samples that differ by over 0.05 eV. The gap's narrowing by carriers missed our check: for Si in β-Ga₂O₃ and Zn in GaAs, HSE06 gave only about 12% of that inferred from measurements, and the meta-GGAs about 5%. In our tests on F in ZnO and Al in Si, a cutoff of 620 eV with finer grids moved the meta-GGAs' change of gap, Fermi level and mass by at most 1%. For Al in 54 atoms of Si, a finer k-mesh moved HSE06's by 3%, 1% and under 1%. The array's shape matters. For 147 dopants in two shapes of cell, scaled to one concentration, r²SCAN's change of gap differed by a median of 0.012 eV (28% of it), and for one in ten by over 0.04 eV, or more than its own size. Between two shapes of cell, for 120 donors and acceptors in r²SCAN, the dopant's effect on the Fermi level differed by a median of 0.006 eV (2% of its depth), and for one in ten by over 0.04 eV (9%). Its effect on the mass differed by under 4% of the mass for nine in ten.", "r²SCAN, a meta-GGA": {"k_mesh": "3×3×3, through Γ", "spin": "It was started with a moment, and lost it.", "outcome": "Each dopant gives 1 free hole to the host's valence band, or 3.4×10²⁰ cm⁻³.", "undoped_gap_eV": 1.808, "gap_change_eV": -0.048, "conduction_edge": {"shift_eV": 0.031, "weight_kept_percent": 99, "on_the_dopant_percent": 0.5}, "valence_edge": {"shift_eV": 0.08, "weight_kept_percent": 87, "on_the_dopant_percent": 2.9, "split_between": [{"shift_eV": -0.271, "weight_percent": 12}, {"shift_eV": 0.08, "weight_percent": 87}]}, "free_holes": {"with_the_dopant": {"fermi_level_below_the_valence_edge_eV": 0.087, "fermi_level_below_the_conduction_edge_eV": 1.846, "optical_mass_in_electron_masses": 0.568, "unscreened_plasma_energy_eV": 0.91}, "undoped_in_a_uniform_background": {"gap_change_eV": 0.012, "fermi_level_below_the_valence_edge_eV": 0.09, "optical_mass_in_electron_masses": 0.528, "unscreened_plasma_energy_eV": 0.944}, "undoped_with_rigid_bands": {"fermi_level_below_the_valence_edge_eV": 0.09, "optical_mass_in_electron_masses": 0.527, "unscreened_plasma_energy_eV": 0.945, "states_at_the_fermi_level_per_eV_cm3": 5.6e+21}, "rigid_bands'_change_with_spin_orbit_coupling": {"fermi_level's_depth_eV": 0.065, "optical_mass_percent": 25}}, "band_at_the_fermi_surface": {"slope_over_the_undoped_band's": 0.93, "at_each_pair_of_k_points": [0.93, 0.93, 0.93, 0.93], "with_only_the_seven_nearest_put_down_to_the_array": 0.93, "with_the_array's_own_slowing": 0.84, "weight_kept_percent": 82, "on_the_dopant_percent": 3.3, "mostly_in_its_shell": "p", "on_the_replaced_atom_when_undoped_percent": 0.3}, "scattering_potential_for_holes_eV_ang3": 50.0}, "TASK, a meta-GGA made for band gaps": {"k_mesh": "3×3×3, through Γ", "spin": "It was started with a moment, and lost it.", "outcome": "Each dopant gives 1 free hole to the host's valence band, or 3.4×10²⁰ cm⁻³.", "undoped_gap_eV": 2.451, "gap_change_eV": -0.057, "conduction_edge": {"shift_eV": 0.034, "weight_kept_percent": 99, "on_the_dopant_percent": 0.6}, "valence_edge": {"shift_eV": 0.091, "weight_kept_percent": 86, "on_the_dopant_percent": 3.3, "split_between": [{"shift_eV": -0.269, "weight_percent": 13}, {"shift_eV": 0.091, "weight_percent": 85}]}, "free_holes": {"with_the_dopant": {"fermi_level_below_the_valence_edge_eV": 0.086, "fermi_level_below_the_conduction_edge_eV": 2.481, "optical_mass_in_electron_masses": 0.58, "unscreened_plasma_energy_eV": 0.901}, "undoped_in_a_uniform_background": {"gap_change_eV": 0.014, "fermi_level_below_the_valence_edge_eV": 0.091, "optical_mass_in_electron_masses": 0.529, "unscreened_plasma_energy_eV": 0.943}, "undoped_with_rigid_bands": {"fermi_level_below_the_valence_edge_eV": 0.091, "optical_mass_in_electron_masses": 0.528, "unscreened_plasma_energy_eV": 0.944, "states_at_the_fermi_level_per_eV_cm3": 5.6e+21}}, "band_at_the_fermi_surface": {"slope_over_the_undoped_band's": 0.91, "at_each_pair_of_k_points": [0.91, 0.91, 0.91, 0.91], "with_only_the_seven_nearest_put_down_to_the_array": 0.91, "with_the_array's_own_slowing": 0.81, "weight_kept_percent": 79, "on_the_dopant_percent": 3.7, "mostly_in_its_shell": "p", "on_the_replaced_atom_when_undoped_percent": 0.2}}, "LAK, a meta-GGA made for gaps and bonding": {"k_mesh": "3×3×3, through Γ", "spin": "It was started with a moment, and lost it.", "outcome": "Each dopant gives 1 free hole to the host's valence band, or 3.4×10²⁰ cm⁻³.", "undoped_gap_eV": 2.168, "gap_change_eV": -0.058, "conduction_edge": {"shift_eV": 0.031, "weight_kept_percent": 99, "on_the_dopant_percent": 0.5}, "valence_edge": {"shift_eV": 0.088, "weight_kept_percent": 85, "on_the_dopant_percent": 3.5, "split_between": [{"shift_eV": -0.26, "weight_percent": 14}, {"shift_eV": 0.088, "weight_percent": 85}]}, "free_holes": {"with_the_dopant": {"fermi_level_below_the_valence_edge_eV": 0.086, "fermi_level_below_the_conduction_edge_eV": 2.196, "optical_mass_in_electron_masses": 0.597, "unscreened_plasma_energy_eV": 0.888}, "undoped_in_a_uniform_background": {"gap_change_eV": 0.011, "fermi_level_below_the_valence_edge_eV": 0.092, "optical_mass_in_electron_masses": 0.542, "unscreened_plasma_energy_eV": 0.931}, "undoped_with_rigid_bands": {"fermi_level_below_the_valence_edge_eV": 0.092, "optical_mass_in_electron_masses": 0.541, "unscreened_plasma_energy_eV": 0.932, "states_at_the_fermi_level_per_eV_cm3": 5.5e+21}}, "band_at_the_fermi_surface": {"slope_over_the_undoped_band's": 0.91, "at_each_pair_of_k_points": [0.91, 0.91, 0.9, 0.9], "with_only_the_seven_nearest_put_down_to_the_array": 0.91, "with_the_array's_own_slowing": 0.8, "weight_kept_percent": 78, "on_the_dopant_percent": 4.0, "mostly_in_its_shell": "p", "on_the_replaced_atom_when_undoped_percent": 0.3}}, "no_result": {"HSE06": "It wasn't run in this cell."}, "agreement": "The methods agree on the number of free carriers. At the undoped lattice the gap narrows in r²SCAN, TASK and LAK. Against the rigid bands', the optical mass changes by no more than 8% in r²SCAN, and rises in TASK and LAK. That difference may be due to the correction for the array, rather than to the functionals."}, "run_times": ["PBEsol relaxation of a doped cell in VASP, 6 runs (64 atoms): 258 to 445 s each on 8 vCPUs (Intel Xeon).", "r²SCAN relaxation of a doped cell in VASP, 4 runs (64 to 128 atoms): 341 to 1,890 s each on 32 vCPUs (AMD EPYC, Intel Xeon).", "r²SCAN bands of the doped cell in VASP, 2 runs (128 atoms): 2,985 to 3,599 s each on 32 vCPUs (AMD EPYC, Intel Xeon).", "r²SCAN bands of the undoped cell in VASP (128 atoms): 1,780 s on 32 vCPUs (AMD EPYC).", "r²SCAN bands of the undoped cell with carriers in a uniform background in VASP (128 atoms): 2,097 s on 32 vCPUs (AMD EPYC).", "TASK bands of the doped cell in VASP (128 atoms): 3,091 s on 32 vCPUs (Intel Xeon).", "TASK bands of the undoped cell in VASP (128 atoms): 1,864 s on 32 vCPUs (Intel Xeon).", "TASK bands of the undoped cell with carriers in a uniform background in VASP (128 atoms): 1,806 s on 32 vCPUs (Intel Xeon).", "LAK bands of the doped cell in VASP (128 atoms): 3,064 s on 32 vCPUs (AMD EPYC).", "LAK bands of the undoped cell in VASP (128 atoms): 2,336 s on 32 vCPUs (AMD EPYC).", "LAK bands of the undoped cell with carriers in a uniform background in VASP (128 atoms): 1,701 s on 32 vCPUs (Intel Xeon).", "r²SCAN stress of the doped cell in VASP (128 atoms): 3,019 s on 32 vCPUs (AMD EPYC).", "r²SCAN stress of the undoped cell in VASP (128 atoms): 1,325 s on 32 vCPUs (Intel Xeon)."]}